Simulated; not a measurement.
{"formula": "AcGaIO6", "space_group": "P312", "property": "magnetic ordering temperature, exchange couplings and magnons", "method": {"name": "r²SCAN linear response, with a classical Monte Carlo", "program": "The DFT code and UppASD 6.0.2", "known_error": "Our tests had too few crystals with such spins to give its error, but a weak ferromagnet's temperature can be over ten times too high."}, "notes": ["These values belong to the calculated collinear order, which may well not be the real one, and another order would have others.", "The spins are turned slightly, with all the electrons free to relax, and the energy is mapped on E = −Σ J e·e over pairs of unit vectors, so a positive J favours parallel spins.", "The response is on a k-mesh of 900 points, with 102 empty bands and a smearing of 0.1 eV.", "The Curie–Weiss temperature is much rougher than an ordering temperature, and can have the wrong sign where couplings compete.", "The values leave out spin–orbit coupling.", "The remaining notes are on the crystal's structure and ground state.", "Without a U, r²SCAN can turn an insulating oxide or halide with moments into a metal.", "r²SCAN can give a metal moments that are too large, or that the real one lacks, and can choose the wrong order."], "caution": "Some of these results are doubtful; see the notes after them.", "structure": {"cell": {"a": 5.265, "c": 5.423}, "sites": [["Ga", "1a", 0, 0, 0], ["Ac", "1d", "1/3", "2/3", 0.5], ["I", "1e", "2/3", "1/3", 0], ["O", "6l", 0.3318, 0.0438, 0.7931]], "relaxed_in": "r²SCAN", "starting_structure": "a calculated one from the Alexandria database"}, "values": {"curie_temperature_K": null}, "ground_state": {"method": "r²SCAN", "program": "dft", "energy_above_hull_meV_per_atom": 78, "magnetic_order": "ferromagnetic", "kind_of_order_is_decided_in_this_method": false}, "notes_on_the_results": {"notes": ["None of the figures below is given as a value, since its spins lie on molecules or small clusters, whose atoms turn together, and the model takes each atom for a spin of its own.", "An oxide or a halide without a gap is often a false metal, whose couplings can be far from the real crystal's.", "In this calculation it is a metal. Its spins are I 0.32 and O 0.11 μB, with what they induce around them.", "The chief couplings in meV, each with the first atom's number of such neighbours: I–O +17.4 (6 at 2.00 Å), +0.39 (6 at 4.61 Å), −0.13 (6 at 4.61 Å); O–O +4.7 (1 at 2.59 Å), −0.12 (2 at 2.85 Å), +6.1 (2 at 2.87 Å), −0.5 (1 at 2.99 Å), +6.1 (1 at 3.01 Å), +6.7 (1 at 3.98 Å).", "All of one atom's couplings add up to: I +94.8, O +46.0 meV. The model fades them out between 7 and 14 Å, and each sum is of the faded ones, though the chief couplings are given whole.", "Cooled in UppASD, the model ends in a spiral with a period of about 6.4 Å, 2.4 meV per spin below this order. That gain is 8.4% of the cooled state's energy. In that state the I–O pairs at 4.61 Å that are parallel in this order have a mean cosine of −0.74, and the I–I pairs at 5.27 Å that are parallel in this order have a mean cosine of −0.50.", "In a classical Monte Carlo (UppASD) the cooled state orders at 31 K, against 245 K in mean field. That state isn't the collinear order that was calculated. Couplings from small turns may not hold so far from the calculated order, so they suggest only that turning some spins would lower it. Moments this small change their size as they turn, which the model leaves out, so the temperatures may be wrong by a factor of two or more. The Curie–Weiss temperature is +186 K.", "The remaining notes are on the crystal's structure and ground state.", "The magnetic order is undecided, since a rougher run with opposed spins, which are slight within the atomic spheres, ended near or below parallel spins and wasn't followed up.", "Spin–orbit coupling takes the ground state's density of states at the Fermi level from 0.07 to 0.04 per eV per atom."]}, "run_times": {"this_property": ["r²SCAN single point (9 atoms, 5×5×5 k-mesh, spin-polarised, light settings): 40 s on 4 vCPUs (Intel Xeon).", "r²SCAN single point with exchange couplings (9 atoms, 900 k-points, spin-polarised): 79 min on 16 vCPUs (Intel Xeon).", "UppASD, classical Heisenberg Monte Carlo temperature scan with the model's ground state (7 spins and 2,159 couplings per cell, supercells of some thousands of spins): 40 s on 16 vCPUs (AMD EPYC).", "Together these used 21 vCPU-hours."]}}